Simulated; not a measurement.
{"formula": "CdMoO2(PO4)", "space_group": "P2_1/c", "property": "band gap and magnetic moments under pressure", "method": {"name": "r²SCAN+U (U = 2.7 eV on Mo), from cells of slightly less and more volume with the shape and atoms relaxed, at 0 K", "program": "dft", "known_error": "In our tests of r²SCAN on nine mostly stiff crystals without moments, the gap's dE/d ln V was on average 1.0 eV from the measured one and its dE/dP 7 meV per GPa, though a soft crystal's error per GPa can be many times that, and those tests say nothing of a magnet's slopes."}, "notes": ["The remaining notes are on the crystal's structure and ground state.", "The gap in r²SCAN+U may be too narrow, but a U on Mo or W can also open a gap in a crystal that is really a metal.", "r²SCAN+U can choose the wrong magnetic order, or give one to a crystal that really has none.", "A U can give moments to a compound with one d electron that really has none, as it does the metal SrVO₃, and VO₂, whose ions really pair."], "caution": "Some of these results are doubtful; see the notes after them.", "values": {"gap_slope_with_pressure_meV_per_GPa": 6.3, "gap_slope_with_log_volume_eV": -0.72, "least_direct_gap_slope_with_log_volume_eV": -0.99, "log_moment_slope_with_log_volume": 0.29, "hydrostatic_bulk_modulus_GPa": 114}, "structure": {"cell": {"a": 4.907, "b": 8.565, "c": 11.643, "beta": 108.97}, "sites": [["Cd", "4e", 0.1751, 0.1711, 0.0771], ["Mo", "4e", 0.4929, 0.0921, 0.3877], ["P", "4e", 0.1827, 0.056, 0.7906], ["O", "4e", 0.0894, 0.5167, 0.8123], ["O", "4e", 0.1594, 0.0169, 0.9152], ["O", "4e", 0.2233, 0.717, 0.0621], ["O", "4e", 0.2392, 0.2315, 0.7761], ["O", "4e", 0.3732, 0.1081, 0.5359], ["O", "4e", 0.4447, 0.5378, 0.2771]], "relaxed_in": "r²SCAN+U (U = 2.7 eV on Mo)", "starting_structure": "a calculated one from the Materials Project"}, "ground_state": {"method": "r²SCAN+U", "program": "dft", "energy_above_hull_meV_per_atom": 0, "band_gap_eV": 2.68, "magnetic_order": "antiferromagnetic"}, "notes_on_the_results": {"notes": ["With 2% less and more volume (steps of 0.02 in ln V), and the shape and atoms relaxed, in the same magnetic order, the pressure changes by +2.37 and −2.21 GPa, which is a bulk modulus of 114 GPa. Each 1% of volume changes a by 0.48%, b by 0.29% and c by 0.27%, and the angles too.", "The r²SCAN+U gap changes by +16 meV when squeezed and by −13 meV when stretched, so dE/d ln V is −0.72 eV and dE/dP is 6.3 meV per GPa.", "The least direct gap changes by +21 meV when squeezed and by −18 meV when stretched, so its dE/d ln V is −0.99 eV and its dE/dP is 8.7 meV per GPa.", "The integral of the spin density's size, which is 0.14 μB per atom, changes by −0.58% when squeezed and by +0.56% when stretched, so d ln m/d ln V is 0.29.", "A slope of under 1 eV in the volume is within the method's error, so even its sign is unsure.", "The remaining notes are on the crystal's structure and ground state.", "A U works against bonds between atoms of Mo or W, and favours moments in their place. In this crystal, atoms of Mo or W have moments, and their polyhedra share edges or faces. Not all such neighbours really bond. But if these do, their moments, their couplings and the gap may be false, and a form with shorter bonds may be more stable. An oxide may also seem much more stable than it is: of 36 with such moments, the U lowered the energy above the hull in 28, and by over 100 meV per atom in 11."]}, "run_times": {"this_property": ["r²SCAN+U relaxation in a fixed cell, 7 runs (36 atoms, 96 k-points, spin-polarised): from 91 s (5 steps) to 3.5 min (7 steps) on 16 vCPUs (AMD EPYC), summing to 19 min.", "r²SCAN+U single point with band energies, 3 runs (36 atoms, 96 k-points, spin-polarised): from 84 s (bands at 40 k-points) to 1.7 min (bands at 87 k-points) on 16 vCPUs (AMD EPYC), summing to 4.8 min.", "Together these used 6.5 vCPU-hours."]}}